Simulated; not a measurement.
{"formula": "MnAl2Sb2(PO4)6", "space_group": "R-3", "property": "dielectric response", "method": {"name": "r²SCAN+U (U = 1.7 eV on Mn) finite displacements for the vibrations and the Born charges, by forces and Berry phases, and HSE06 perturbation theory for the electronic permittivity, at 0 K, in its magnetic order", "program": "dft", "known_error": "In our tests of this method on magnetic insulators in which HSE06 gave a value, most of them with a U, the electronic permittivity was typically 5% from the measured one (12 crystals, whose mean errors reached 10%), and the static one typically 7% (15, many measured at room temperature, whose mean errors reached 21%)."}, "notes": ["Perturbation theory here doesn't take r²SCAN with spin, so the electronic permittivity is HSE06's, on the same structure.", "The indices and the reflectance, at normal incidence, hold well below the gap and above the vibrations, and the polarisability is by Clausius and Mossotti's relation. A single permittivity is a mean over directions, and the single index and the reflectance follow from the mean electronic permittivity. The principal indices are listed lowest first, and the birefringence is their spread.", "Tensors have x along a and y in the plane of a and b, and a Born tensor is that of the atom at its site's listed position, with a row for each direction of the field. An element's sites are numbered in the structure's order.", "The listed frequencies are harmonic, at Γ and transverse, with each degenerate set given once. Stability away from Γ wasn't calculated.", "The values leave out spin–orbit coupling.", "The remaining notes are on the crystal's structure and ground state.", "In our tests on oxides of divalent Mn or Ni, the gap in r²SCAN with a U was mostly too narrow, by up to 1.8 eV.", "r²SCAN+U can choose the wrong magnetic order, or give one to a crystal that really has none."], "caution": "The crystal's structure or ground state is in some doubt; see the notes after the results.", "structure": {"cell": {"a": 8.32, "c": 21.22}, "sites": [["Mn", "3a", 0, 0, 0], ["Al", "6c", 0, 0, 0.1442], ["Sb", "6c", 0, 0, 0.3579], ["P", "18f", 0.0104, 0.2923, 0.7517], ["O", "18f", 0.0067, 0.1901, 0.8098], ["O", "18f", -0.0145, 0.8187, 0.9157], ["O", "18f", 0.069, 0.2222, 0.6926], ["O", "18f", 0.0734, 0.2174, 0.4106]], "relaxed_in": "r²SCAN+U (U = 1.7 eV on Mn)", "starting_structure": "a calculated one from the Materials Project"}, "values": {"static_permittivity": 7.28, "electronic_permittivity": 2.69, "ionic_permittivity": 4.59, "refractive_index": 1.64, "principal_refractive_indices": [1.628, 1.647, 1.647], "birefringence": 0.019, "reflectance_below_the_gap": 0.059, "electronic_polarisability_Å3_per_formula_unit": 36.5, "static_permittivity_tensor": [[7.68, 0, 0], [0, 7.68, 0], [0, 0, 6.49]], "electronic_permittivity_tensor": [[2.71, 0, 0], [0, 2.71, 0], [0, 0, 2.65]], "born_charges_e": [{"site": "Mn", "mean": 2.55, "tensor": [[2.46, -0.13, 0], [0.13, 2.46, 0], [0, 0, 2.72]]}, {"site": "Al", "mean": 3.55, "tensor": [[3.34, -0.21, 0], [0.21, 3.34, 0], [0, 0, 3.97]]}, {"site": "Sb", "mean": 4.85, "tensor": [[5.1, -0.42, 0], [0.42, 5.1, 0], [0, 0, 4.33]]}, {"site": "P", "mean": 3.72, "tensor": [[4.01, 0.3, -0.07], [-0.58, 3.65, 0.29], [0.42, 0.06, 3.5]]}, {"site": "O1", "mean": -1.69, "tensor": [[-1.29, 0.32, -0.42], [0.34, -1.7, 0.64], [-0.47, 0.67, -2.08]]}, {"site": "O2", "mean": -1.8, "tensor": [[-1.82, 0.79, -0.06], [0.83, -2.04, 0.05], [-0.12, 0.23, -1.54]]}, {"site": "O3", "mean": -1.74, "tensor": [[-1.53, 0.38, 0.65], [0.53, -1.7, -0.85], [0.55, -0.56, -1.98]]}, {"site": "O4", "mean": -1.73, "tensor": [[-1.5, 0.74, 0.25], [0.94, -2.54, -0.41], [0.36, -0.61, -1.13]]}], "infrared_active_frequencies_cm-1": [97, 125, 153, 191, 192, 201, 232, 236, 273, 273, 291, 300, 343, 346, 368, 398, 424, 457, 475, 490, 543, 574, 580, 584, 625, 676, 976, 1012, 1024, 1044, 1090, 1151, 1209, 1297], "permittivity_that_each_adds": [0.9, 0.02, 0.05, 0.07, 0.14, 0.21, 0.04, 0.54, 0.26, 0.07, 0.01, 0.21, 0.01, 0.0, 0.06, 0.15, 0.77, 0.02, 0.1, 0.15, 0.03, 0.0, 0.0, 0.03, 0.06, 0.03, 0.04, 0.34, 0.1, 0.05, 0.02, 0.0, 0.06, 0.05], "other_optical_frequencies_cm-1": [57, 104, 146, 160, 164, 201, 228, 233, 259, 290, 313, 320, 361, 380, 387, 413, 434, 437, 459, 475, 538, 569, 606, 617, 647, 693, 952, 994, 1023, 1050, 1070, 1158, 1208, 1274], "highest_polar_longitudinal_frequency_cm-1": 1347}, "ground_state": {"method": "r²SCAN+U", "program": "dft", "energy_above_hull_meV_per_atom": 0, "magnetic_order": "ferromagnetic", "kind_of_order_is_decided_in_this_method": false}, "notes_on_the_results": {"notes": ["Of the 4.59 that the ions add to the mean permittivity, 0.90 comes from the vibration at 97 cm⁻¹ (kinetic energy 91% Mn), 0.77 from that at 424 cm⁻¹ (47% O and 46% Al) and 0.54 from that at 236 cm⁻¹ (82% O and 13% Sb). The polar vibrations' mean frequency, weighted by what each adds and taken over inverse squares, is 184 cm⁻¹.", "The lowest optical vibration's kinetic energy is 91% O, and the highest one's 66% O and 34% P.", "The structure's symmetry forbids piezoelectricity.", "For comparison, the crystal was relaxed again and calculated wholly in PBEsol, with a U of 3.9 eV on Mn. Its volume there is 0.8% larger. Its gap on the k-mesh is then 3.49 eV. That gives a mean electronic permittivity of 2.99 and a static one of 8.05, with the lowest vibration at 57 cm⁻¹. That relaxation, and any run in PBEsol with phonons or Berry phases, count in this record's times, but not in its values.", "The remaining notes are on the crystal's structure and ground state.", "The magnetic order is undecided, since the lowest states are too close to rank with confidence. The spins lie 8.3 Å or more apart and hardly couple, so they would be paramagnetic at all but the lowest temperatures."]}, "run_times": {"this_property": ["r²SCAN+U finite-difference Γ-point phonons with their ground state (35 atoms, 3×3×3 k-mesh, spin-polarised): 8.3 min on 16 vCPUs (Intel Xeon).", "r²SCAN+U single point with Berry-phase polarisation, 36 runs (35 atoms, 3×3×3 k-mesh, spin-polarised): 6 to 31 s each on 16 vCPUs, summing to 12 min.", "HSE06 single point (35 atoms, 9 k-points, spin-polarised): 23 s on 16 vCPUs (AMD EPYC).", "HSE06 DFPT permittivity and Born charges with their ground state (35 atoms, 9 k-points, further k-points of its own for the field's response, spin-polarised): 3.0 min on 32 vCPUs (AMD EPYC).", "PBEsol+U single point (35 atoms, 3×3×3 k-mesh, spin-polarised): 13 s on 4 vCPUs (AMD EPYC).", "PBEsol+U single point (35 atoms, 98 k-points, spin-polarised): 15 s on 16 vCPUs (AMD EPYC).", "PBEsol+U relaxation (35 atoms, 3×3×3 k-mesh, spin-polarised, 6 steps): 13 s on 16 vCPUs (AMD EPYC).", "PBEsol+U single point with band energies, 2 runs (35 atoms, 98 k-points, spin-polarised): 15 s (bands at 25 k-points) and 20 s (bands at 45 k-points) on 16 vCPUs (Intel Xeon).", "PBEsol+U DFPT Γ-point phonons, permittivity and Born charges with their ground state (35 atoms, 3×3×3 k-mesh, further k-points of its own for the field's response, spin-polarised): 1.9 min on 16 vCPUs (AMD EPYC).", "Together these used 7.8 vCPU-hours."]}}